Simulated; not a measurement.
{"formula": "NbC", "space_group": "Fm-3m", "property": "the optical frequencies, with the atoms that move in each", "method": {"name": "lattice dynamics at Γ, starting from the crystal as relaxed in PBE+D3", "program": "our DFT code", "run_in": "PBE+D3", "as_run": ["Our DFT code calculated the vibrations at Γ by perturbation theory in PBE+D3, for the relaxed crystal."], "in_general": "The harmonic frequencies at the zone centre of the primitive cell are calculated in the ground state's own method and magnetic order, for a metal or an insulator. They leave out the longitudinal shift, anharmonicity and the rest of the zone, so they can't show that a crystal is stable. Against 15 or more crystals' measurements, r²SCAN's and HSE06's highest frequency was typically 2 or 3% off, more if soft. Our DFT code gives the force constants, or VASP the forces on displaced atoms, from which our own scripts take them. The scripts impose the crystal's symmetry and the acoustic sum rule, and find the modes."}, "notes": ["Our DFT code calculated the vibrations at Γ by perturbation theory in PBE+D3, for the relaxed crystal."], "values": {"lowest_optical_vibration_at_Γ_in_cm⁻¹": 542, "highest_vibration_at_Γ_without_the_longitudinal_shift_in_cm⁻¹": 542}, "structure": {"cell": {"a": 4.45}, "sites": [["Nb", "4a", 0, 0, 0], ["C", "4b", 0.5, 0.5, 0.5]], "relaxed_in": "PBE+D3", "starting_structure": "a measured one from the Crystallography Open Database"}, "notes_on_the_results": {"notes": ["Optical vibrations at Γ in cm⁻¹: 542 (×3). Its kinetic energy is 89% C and 11% Nb.", "Each element's frequency in cm⁻¹, if one of its atoms moved in every primitive cell, all in step, with the other atoms held, as a root mean square over sites and directions: Nb 183 and C 510. That leaves out the forces between an atom and its own copies, the nearest 3.1 Å away, so an atom that moved alone could be far faster. The root mean square of all the frequencies at Γ, with the three acoustic ones as zero, is 383 cm⁻¹."]}, "run_times": {"this_calculation": ["Our DFT code, PBE+D3 DFPT Γ-point phonons with their ground state (2 atoms, 21×21×21 k-mesh): 18 s on 4 vCPUs (Intel Xeon)."]}}